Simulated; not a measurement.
{"formula": "ScPd6Au2", "space_group": "P4_2/mnm", "property": "electric field gradients and quadrupole couplings", "method": {"name": "r²SCAN", "program": "our DFT code", "known_error": "These runs use's own PAW data, which differ from the ground state's."}, "notes": ["The gradients are for atoms at rest. Vzz is the tensor's principal value of largest size. A coupling is the size of eQVzz/h, for the isotope's tabulated quadrupole moment Q (Stone, IAEA, INDC(NDS)-0833, 2021). A site's number counts its element's sites in the structure's order.", "Spin–orbit coupling is left out, which can move the gradients at and beside Au. In our tests it moved some heavy elements' by next to nothing, and Bi's in Bi₂Se₃ by over half."], "caution": "Some of these results are doubtful; see the notes after them.", "structure": {"cell": {"a": 8.371, "c": 4.059}, "sites": [["Sc", "2a", 0, 0, 0], ["Pd", "4f", 0.3377, 0.3377, 0], ["Pd", "8i", 0.0039, 0.3321, 0], ["Au", "4g", 0.3282, 0.6718, 0]], "relaxed_in": "r²SCAN", "starting_structure": "a calculated one from the Alexandria database"}, "values": {"sites": {"Sc": {"Vzz_1e21_V_per_m2": -0.07, "asymmetry": 0.65, "isotope": "45Sc", "quadrupole_coupling_size_MHz": 0.398, "highest_NQR_line_MHz": 0.081}, "Pd1": {"Vzz_1e21_V_per_m2": -4.48, "asymmetry": 0.51, "isotope": "105Pd", "quadrupole_coupling_size_MHz": 71.4, "highest_NQR_line_MHz": 20.5}, "Pd2": {"Vzz_1e21_V_per_m2": 4.78, "asymmetry": 0.1, "isotope": "105Pd", "quadrupole_coupling_size_MHz": 76.3, "highest_NQR_line_MHz": 22.9}, "Au": {"Vzz_1e21_V_per_m2": -9.28, "asymmetry": 0.11, "Vzz_axis": "at right angles to c", "isotope": "197Au", "quadrupole_coupling_size_MHz": 123, "highest_NQR_line_MHz": 61.5}}}, "ground_state": {"method": "r²SCAN", "program": "our DFT code", "energy_above_hull_meV_per_atom": 0, "magnetic_order": "none"}, "notes_on_the_results": {"notes": ["Among the atoms of Au, Vzz lies along 2 different directions.", "By Löwdin's projections in our DFT code, Au's d orbitals hold 9.67 electrons, and dxy + dx²−y² − (dxz + dyz)/2 − dz² is −0.01, with z along the axis of Vzz. These counts move charge from anions to cations, so they compare only between sites with like neighbours, and to about 0.03 electron. A positive imbalance makes Vzz more positive, but uneven p orbitals, which aren't counted, often outweigh it.", "The gradient at Pd1 and Pd2 is what is left of large parts that cancel. In our repeats of gradients over 0.3 × 10²¹ V/m² that passed our other checks, our DFT code's and VASP's sizes differed by over a quarter at 3 of 36 sites of Pd.", "The gradient at Au is less sure than the known error says. Those of linear gold(I) were 11 to 38% too small, and those of square-planar gold(III) up to 1.9 mm/s off, most of all where the measured one is near zero.", "At Sc, Pd1 and Pd2, a coarser mesh of k-points may change the gradient by up to a quarter, or by 0.04 × 10²¹ V/m² where it is small."]}, "run_times": {"this_property": ["Our DFT code, r²SCAN single point with electric field gradients (18 atoms, 648 k-points): 1.9 min on 4 vCPUs (Intel Xeon).", "Our DFT code, r²SCAN single point with electric field gradients on a coarser k-mesh as a check (18 atoms, 300 k-points): 38 s on 4 vCPUs (Intel Xeon).", "Our DFT code, r²SCAN single point (18 atoms, 300 k-points): 1.9 min on 4 vCPUs (Intel Xeon).", "Together these used 18 vCPU-minutes."]}}